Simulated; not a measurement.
{"formula": "C4H8Br2CdO4Pb2", "space_group": "P-1", "property": "refractive index and optical absorption", "method": {"name": "r²SCAN+rVV10 by independent particles, moved to HSE06's gap, without excitons, local fields, phonons or spin–orbit coupling", "program": "dft", "known_error": "In our tests on 54 crystals with direct gaps over 1.2 eV, it missed the refractive index measured below the gap by 3% on average, while Abbe numbers were about a quarter too high, and absorption near the edge was often only half the measured."}, "notes": ["Local fields would lower the index and the absorption most for light polarised perpendicular to its chains. If p, d or f levels of Pb form a band edge, spin–orbit coupling mixes them, which can brighten a weak or forbidden transition, though not one that parity forbids, and can shrink the spread between polarisations.", "The onsets share the error of HSE06's gap. In our tests on ten halides of Tl or Pb, HSE06 without spin–orbit coupling missed the measured gap by 0.3 eV on average, either way.", "In our tests on five halides of Tl or Pb, HSE06's gap with the coupling was 0.4 to 1.0 eV narrower than the measured one.", "Coordinates of k are in the reciprocal axes of the conventional cell.", "The remaining notes are on the crystal's structure and ground state.", "The gap in r²SCAN+rVV10 is typically 20 to 30% too narrow, by our tests.", "With spin–orbit coupling a gap in r²SCAN+rVV10 is usually too narrow, so it needn't be nearer the real one than the gap without."], "caution": "Some of these results are doubtful; see the notes after them.", "structure": {"cell": {"a": 7.352, "b": 8.106, "c": 10.754, "alpha": 84.57, "beta": 89.44, "gamma": 64.19}, "sites": [["Pb", "2i", 0.0797, 0.1659, 0.3906], ["Pb", "2i", 0.246, 0.9262, 0.1018], ["Cd", "2i", 0.1765, 0.0447, 0.744], ["H", "2i", 0.1136, 0.3349, 0.9889], ["H", "2i", 0.1184, 0.573, 0.0989], ["H", "2i", 0.1582, 0.5479, 0.865], ["H", "2i", 0.2213, 0.6335, 0.4232], ["H", "2i", 0.288, 0.661, 0.9286], ["H", "2i", 0.4373, 0.6332, 0.3479], ["H", "2i", 0.4518, 0.6538, 0.5791], ["H", "2i", 0.4677, 0.8386, 0.4867], ["C", "2i", 0.023, 0.6833, 0.0282], ["C", "2i", 0.1362, 0.6725, 0.9076], ["C", "2i", 0.3017, 0.7182, 0.3967], ["C", "2i", 0.366, 0.7747, 0.5131], ["O", "2i", 0.0306, 0.8313, 0.8225], ["O", "2i", 0.0347, 0.1405, 0.9291], ["O", "2i", 0.1739, 0.876, 0.3172], ["O", "2i", 0.1922, 0.9038, 0.5682], ["Br", "2i", 0.173, 0.3619, 0.6566], ["Br", "2i", 0.4429, 0.1878, 0.1801]], "relaxed_in": "r²SCAN+rVV10", "starting_structure": "a measured one from the Crystallography Open Database"}, "values": {"refractive_index_at_long_wavelengths": 1.88, "electronic_permittivity": 3.53, "refractive_index_at_589_nm": 1.93, "refractive_index_at_589_nm_by_polarisation": {"at 24° from c": 1.9, "at 28° from a": 1.91, "at 12° from b": 1.96}, "birefringence_at_long_wavelengths": 0.056, "birefringence_at_589_nm": 0.062, "abbe_number": 25, "onset_of_direct_absorption_at_1_per_μm_eV": 4.56, "onset_above_band_gap_eV": 0.25, "onset_of_direct_absorption_at_10_per_μm_eV": 4.9, "direct_absorption_at_589_nm_per_μm": 0, "efficiency_of_an_ideal_solar_cell_0.5_μm_thick_by_direct_absorption_percent": 0.0}, "ground_state": {"method": "r²SCAN+rVV10", "program": "dft", "energy_above_hull_meV_per_atom": 157, "magnetic_order": "none"}, "notes_on_the_results": {"notes": ["Every transition is moved up by 0.76 eV, which makes the least direct gap 4.42 eV, as in HSE06. The band gap in HSE06 is 4.31 eV, and without phonons nothing is absorbed between the two.", "The transition across r²SCAN+rVV10's least direct gap, at a point near k = (0.41, 0.04, −0.38), is weak: its Kane energy 2|p|²/m is 0.02 eV, as a mean over polarisations. The first transition at that point whose mean Kane energy is 1 eV or more lies 0.65 eV higher.", "Some polarisation reaches 1 per μm at 4.50 eV, and at 4.72 eV all of them do, a spread of 0.22 eV. The first polarisation lies at 37° from a and the last at 33° from c, 88° apart.", "Up to 11 eV, the mean ε₂, smoothed, has a peak of 4.2 at 6.2 eV.", "Spin–orbit coupling, which is left out, narrows the least direct gap by 0.24 eV, and may move the onsets by as much."]}, "run_times": {"this_property": ["HSE06 single point with band energies (42 atoms, 12 k-points, bands at 8 k-points): 67 s on 16 vCPUs (AMD EPYC).", "r²SCAN+rVV10 single point with independent-particle optics, 2 runs (42 atoms, 40 k-points): 40 s (1 k-point for the optics, 72 empty bands) and 12 min (124 empty bands) on 16 vCPUs (AMD EPYC).", "Together these used 3.7 vCPU-hours."]}}